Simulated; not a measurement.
{"formula": "Cs2AgVS4", "space_group": "Fddd", "property": "electronic permittivity and Born charges", "method": {"name": "HSE06 perturbation theory, with the ions held, on the structure from r²SCAN+rVV10", "program": "dft", "known_error": "In our tests of HSE06 on 19 crystals without moments, the electronic permittivity was typically 2% from the measured one, and at worst 35% too low."}, "notes": ["The indices and the reflectance, at normal incidence, hold well below the gap and above the vibrations, and the polarisability is by Clausius and Mossotti's relation. A single permittivity is a mean over directions, and the single index and the reflectance follow from the mean electronic permittivity. The principal indices are listed lowest first, and the birefringence is their spread.", "Tensors have x along a and y in the plane of a and b, and a Born tensor is that of the atom at its site's listed position, with a row for each direction of the field.", "The structure's stability wasn't tested in HSE06.", "The remaining notes are on the crystal's structure and ground state.", "r²SCAN+rVV10 puts Cu's and Ag's filled d levels too high, so such a compound's gap is typically 0.6 to 1.1 eV too narrow, and can close."], "structure": {"origin_choice": 2, "cell": {"a": 5.812, "b": 13.916, "c": 23.981}, "sites": [["Cs", "16g", 0.125, 0.125, 0.4448], ["Ag", "8a", 0.125, 0.125, 0.125], ["V", "8b", 0.125, 0.125, 0.625], ["S", "32h", 0.0799, 0.2823, 0.9283]], "relaxed_in": "r²SCAN+rVV10", "starting_structure": "a measured one from the Crystallography Open Database"}, "values": {"electronic_permittivity": 3.99, "refractive_index": 2.0, "principal_refractive_indices": [1.881, 1.926, 2.173], "birefringence": 0.292, "reflectance_below_the_gap": 0.111, "electronic_polarisability_Å3_per_formula_unit": 28.9, "electronic_permittivity_tensor": [[4.72, 0, 0], [0, 3.71, 0], [0, 0, 3.54]], "born_charges_e": [{"site": "Cs", "mean": 1.37, "tensor": [[1.18, 0.05, 0], [0.13, 1.49, 0], [0, 0, 1.43]]}, {"site": "Ag", "mean": 0.3, "tensor": [[0.25, 0, 0], [0, 0.32, 0], [0, 0, 0.33]]}, {"site": "V", "mean": 2.36, "tensor": [[3.3, 0, 0], [0, 2.13, 0], [0, 0, 1.66]]}, {"site": "S", "mean": -1.35, "tensor": [[-1.48, 0.94, -0.81], [0.48, -1.36, 0.75], [-0.36, 0.66, -1.22]]}]}, "ground_state": {"method": "r²SCAN+rVV10", "program": "dft", "energy_above_hull_meV_per_atom": 0, "magnetic_order": "none"}, "run_times": {"this_property": ["HSE06 single point (16 atoms, 12 k-points): 17 s on 16 vCPUs (AMD EPYC).", "HSE06 DFPT permittivity and Born charges with their ground state (16 atoms, 12 k-points, further k-points of its own for the field's response): 1.8 min on 32 vCPUs (Intel Xeon).", "Together these used 63 vCPU-minutes."]}}